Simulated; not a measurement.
{"formula": "NaMn2Al5O12", "space_group": "Pbam", "property": "altermagnetism and spin splitting", "method": {"name": "r²SCAN+U (U = 1.7 eV on Mn)", "program": "dft", "known_error": "Its classing of a given order agreed with a second analysis for all 137 antiferromagnets in our tests, so it is as sure as the calculated order and structure."}, "notes": ["The remaining notes are on the crystal's structure and ground state.", "In our tests on oxides, the gap in r²SCAN with a U missed measured ones by 0.5 eV on average, and was about as often too wide as too narrow.", "r²SCAN+U can choose the wrong magnetic order, or give one to a crystal that really has none."], "values": {"is_altermagnet": false, "largest_spin_moment_within_a_sphere_μB": 2.52, "best_other_order_less_best_altermagnet_meV_per_magnetic_atom": -2.0}, "structure": {"cell": {"a": 8.945, "b": 15.137, "c": 2.899}, "sites": [["Na", "2a", 0, 0, 0], ["Mn", "4g", 0.2245, 0.3522, 0], ["Al", "2d", 0, 0.5, 0.5], ["Al", "4g", 0.2012, 0.6434, 0], ["Al", "4h", 0.001, 0.8012, 0.5], ["O", "4g", 0.1014, 0.147, 0], ["O", "4g", 0.1008, 0.4458, 0], ["O", "4g", 0.1243, 0.7535, 0], ["O", "4h", 0.1256, 0.2965, 0.5], ["O", "4h", 0.1465, 0.5912, 0.5], ["O", "4h", 0.1488, 0.894, 0.5]], "relaxed_in": "r²SCAN+U (U = 1.7 eV on Mn)", "starting_structure": "a guess, made by putting other elements into another crystal's structure, and relaxing or resizing it with learned potentials"}, "ground_state": {"method": "r²SCAN+U", "program": "dft", "energy_above_hull_meV_per_atom": 0, "magnetic_order": "antiferromagnetic"}, "notes_on_the_results": {"notes": ["In the calculated order, spins are parallel out to 5.80 Å, and opposed in all of the Mn–Mn pairs at 6.01 Å and in none at 6.16 Å. The real crystal's pattern can be another.", "It isn't an altermagnet, since an inversion takes one spin's atoms to the other's, which makes the two spins' bands the same at every k-point. Of the orders that were searched, the best altermagnet lies 2 meV per Mn higher. That compares the best order of each sort on the structure and k-points of the search's rougher runs, and so leaves out what each gains by relaxing."]}}